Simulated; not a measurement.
{"formula": "Ba2NdSbO6", "space_group": "R-3", "property": "Bader charges", "method": {"name": "r²SCAN, with Bader's analysis of the density", "program": "our DFT code", "known_error": "In our tests on ten compounds of lanthanides with 4f in the core, our DFT code's charge on the lanthanide was 0.03 to 0.08 e higher than VASP's, and no other element's differed by more."}, "notes": ["A Bader charge is not an oxidation state: in a salt it's usually smaller, and in an alloy it also counts how the atoms share the space.", "Our own script averages the atoms' charges, and gives any maximum of the density on a bond between two like atoms of a non-metal or metalloid to those atoms.", "The values leave out spin–orbit coupling.", "The remaining notes are on the crystal's structure and ground state.", "Nd is calculated as trivalent, with its 4f electrons held in the core, so their moment and levels are left out. Its PAW file is pslibrary's, regenerated with an added f projector that was set by agreement with VASP.", "The gap in r²SCAN is usually too narrow, but the 4f levels that are left out, above all Pr's and Tb's, can really lie inside a wide gap, and make the real one narrower still.", "The ground state's values with spin–orbit coupling are our DFT code's without it, plus the changes that VASP finds in r²SCAN, since our DFT code can't add it with our PAW files that hold 4f electrons in the core."], "structure": {"cell": {"a": 6.087, "c": 14.798}, "sites": [["Ba", "6c", 0, 0, 0.251], ["Nd", "3a", 0, 0, 0], ["Sb", "3b", 0, 0, 0.5], ["O", "18f", 0.0273, 0.4727, 0.2443]], "relaxed_in": "r²SCAN", "starting_structure": "a calculated one from the Materials Project"}, "values": {"mean_charges_e": {"Ba": 1.58, "Nd": 2.18, "Sb": 3.04, "O": -1.4}, "mean_basin_volumes_Å3": {"Ba": 23.6, "Nd": 15.7, "Sb": 8.8, "O": 14.4}}, "ground_state": {"method": "r²SCAN", "program": "our DFT code", "energy_above_hull_meV_per_atom": 0, "magnetic_order_without_4f_moments": "none"}, "run_times": {"this_property": ["Our DFT code, r²SCAN single point with Bader charges (10 atoms, 6×6×6 k-mesh): 14 s on 4 vCPUs (AMD EPYC)."]}}